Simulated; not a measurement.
{"step": "NbI5* → NbI4* + I*", "covered_by": "I*, 8 in the cell, or 5.2 a nm²", "face": "NbSi₂(10-12)", "about": "Part of a network of reactions for the thermal atomic layer deposition of NbSi2 on itself. The slab was cut from the crystal at rev-vdW-DF2's lattice (a = 4.810, c = 6.607 Å), and is 7.6 Å thick, with its lowest 52% of atoms held and Si outermost. In rev-vdW-DF2 it had the lowest surface energy, by only 1 to 3%, of 24 endings of 6 low-index faces that aren't polar, each in its smallest cell, at chemical potentials midway between those of the film's equilibria with its two neighbouring solids. In rev-vdW-DF2's tests of this slab with Cl, CO and an adatom, a finer k-mesh than the energies' moved an energy of adsorption by up to 0.006 eV (0.5%), a wider cell (where the site was the same) by 0.01 eV (1.0%), and more held layers by 0.03 eV (2.5%), where the percentages are of those energies' mean size.", "method": "Plane-wave PAW DFT in our DFT code. rev-vdW-DF2 made the structures and vibrations, from starts that learned potentials proposed, and r²SCAN+rVV10, optB88-vdW and RPBE are single points on those structures. optB88-vdW is close kin to rev-vdW-DF2, so their agreement shows little. RPBE has no dispersion, so it binds large fragments too weakly, to the slab and to each other. A star marks what is adsorbed. Energies are electronic, with no zero-point energy unless they say so. PET-MAD ran with D3 dispersion. The slab is Nb27Si60, with its lowest 45 atoms held, in a cell of 1.53 nm² by 30 Å, with a dipole correction. Its k-mesh is 2×2 shifted for structures and 3×3 shifted for energies, which are extrapolated from a Gaussian smearing of 0.2 eV. Each energy had a search for lower electronic states. rev-vdW-DF2's also tested for a magnet, and the other methods have spin only where it found one. In a bond or a structure the slab's atoms are marked (s) and the layer's (l), and z is from the slab's highest atom under the layer alone. Atoms count as bonded within 1.22 times the sum of their covalent radii plus 0.1 Å, and hollows of different stacking aren't told apart. Wavenumbers are with the slab held still, so by the reduced mass the stretch of a bond to one of its atoms is too low, by up to about half where that atom is much the lighter. The layer is held still too, so the stretch of a heavy atom's bond to one of its light atoms can be several times too low. The layer's copies are spectators, and whatever the equation names is added to them. Every structure has that same count, which stay whole on the slab but are arranged anew, and its energy is taken against the layer alone, as its own search arranged it, which needn't be the lowest way. What is added can squeeze the spectators into the rest of a small cell, which can cost more than on a wide face at this coverage. Only a metal atom that is added, bare or in a complex, may bond to spectators, and not if one of its ligands is their like. Any other bond to one counts as another species, and so as another step. Whether such a layer would form, or last at a process's temperature, isn't tested here. Each reactant and product is at its lowest found, in a cell of its own with the whole layer. But NbI5* was sought by landing the free molecule, so a lower form may lie behind a barrier. A path may pass through such a form, and the values still count from the given one.", "the_layer_alone_in_rev-vdW-DF2": {"copies_by_their_bonds": {"I to 1 Nb and 1 Si": 6, "I to 1 Si": 2}}, "search": "The learned potential PET-MAD began 18 scans and 40 guesses with the bonds half made, tried tops in 80 further arrangements of the spectators, and refined the lowest. DFT tried 2 of its lowest paths, and a lower one may exist. Moves between sites, of the spectators too, are taken to be faster than the step.", "known_errors": ["Against 15 barriers of small molecules on Ru, Rh, Ir and NiAl, derived from measurements (three are those of functionals that match molecular beams, one of them RPBE), the mean absolute error was 0.41 eV (46% of the mean size) in rev-vdW-DF2, 0.50 (55%) in r²SCAN+rVV10, 0.35 (39%) in optB88-vdW and 0.16 (18%) in RPBE. On average rev-vdW-DF2 put the 7 from the gas 0.56 eV (77%) too low, the 5 splittings on the surface 0.29 eV (31%) too low and the 3 recombinations 0.28 eV (22%) too high. In rev-vdW-DF2, 29 differences between them of over 0.2 eV (0.87 on average) were 58% off, and 86% had the right sign. So rev-vdW-DF2 missed our pass mark (0.2 eV and 25%, with differences under 50% off and 85% right in sign). RPBE met it. Trends between faces are barely tested. No measured case had a halogen, a precursor or a large ligand, or was on Mo or a silicide.", "In all 26 whole reactions that were checked against tabulated enthalpies (of metal halides, carbonyls and RuO₄), all four methods put the way from the gaseous precursor to the film too far uphill, by a mean 1.6 to 1.9 eV a molecule (47% to 57% of the mean size). Their spread doesn't show this error, and how it's shared among the steps is unknown.", "That check is of clean faces. Among spectators only two values were checked, water's binding among O on Ru and CO's barrier to burning among O on Rh (with 0.44 of a layer, against the measured 0.5), and the mean absolute error was 0.18 eV (20% of the mean size) in rev-vdW-DF2, 0.33 (37%) in r²SCAN+rVV10, 0.18 (21%) in optB88-vdW and 0.27 (30%) in RPBE. These are too few for a pass.", "A lower arrangement may exist. A fragment that is no step's reactant has seldom had such a start.", "Of 161 random states and tops on covered faces, a search twice as long from another seed found one lower by over 0.1 eV for 29 (18%), by 1.12 eV at most, and only a higher one for 25. It found one for 1 of the 2 that had none.", "In 14 random cases with no spin in the narrower cells, VASP's r²SCAN+rVV10 gave the saddles' heights over their two ends within 0.008 eV of this program's on average (1.0% of their mean size), and 0.04 eV at worst."], "outcome": "On the lowest proposed path DFT couldn't converge this step's saddle, so the barrier is only an estimate, which may be too high or too low. The top is no stationary point: DFT relaxed it with its reacting coordinates held where PET-MAD's path was highest, and with springs on any other bond within the adsorbate that was about to part. ", "top_above_the_free_molecule_eV": {"clean": {"rev-vdW-DF2": -3.48, "r²SCAN+rVV10": -3.56, "optB88-vdW": -3.24, "RPBE": -1.24}}, "in_rev-vdW-DF2": {"apart": {"NbI5*": "I to 1 Si", "I*": "I to 1 Si"}, "at_the_top": {"bonds_to_the_slab_Å": {"I3–Si(s)": [2.55]}, "own_bonds_Å": {"Nb1–I2": 2.62, "Nb1–I4": 2.63, "Nb1–I5": 2.62, "Nb1–I6": 2.62}, "bader_charge_e": -0.37, "bader_charges_e": {"Nb1": 1.46, "I2": -0.34, "I3": -0.44, "I4": -0.36, "I5": -0.35, "I6": -0.34}, "work_function_eV": {"the_layer_alone": 4.75, "with_it": 4.71}, "moment_of_the_cell_μB": 0.91, "wavenumbers_cm-1": "5i 8 13 17 20 21 31 42 45 48 54 55 57 122 157 253 254 263", "to_the_nearest_spectators_Å": ["I3–I(l) 3.94", "I3–I(l) 4.06", "I4–I(l) 4.14"]}}, "notes": ["NbI5* is bound differently on the clean face (Nb to 2 Nb and 4 Si; I to 1 Nb and 1 Si; I to 1 Nb; I to 1 Si (×2)), so the two faces' values are of unlike states.", "The two faces' tops are bound in unlike ways, so their difference includes a change of path.", "Where a top lies below the reactants or the products, the barrier is only the rise to the higher of those.", "In RPBE the reactant lies above the free molecule at this structure, so barriers and rates from that state mean little there."], "doubts": ["The barrier to getting through the layer from the gas has no estimate here, and may be what limits this step.", "Some of these results are doubtful; see the notes after them."], "notes_on_the_results": {"doubts": ["On PET-MAD 18 of 112 starts of NbI5* broke up, so it may split where it reaches the slab, as most of those starts put it in a ready hole in the layer. Its state is only the lowest that stayed whole.", "In rev-vdW-DF2 3 of 6 starts of NbI5* on the clean face didn't stay as they were. The lowest of those became NbI3* + 2 I*, 0.77 eV below the given state, which may be short-lived.", "On PET-MAD 36 of 112 starts of NbI5* on the clean face broke up, so it may split as it lands. Its state is only the lowest that stayed whole."]}, "run_times": ["a search for a fragment's layers with the learned potential PET-MAD (103 atoms): 1,825 s on 16 vCPUs (AMD EPYC).", "anneals by molecular dynamics, and relaxations with a learned potential, and not DFT (95 atoms): 102 s on one shared H100.", "relaxations with a learned potential, and not DFT (95 atoms): 1 s on one shared H100.", "rev-vdW-DF2 relaxation of a slab in our DFT code, 5 runs (95 atoms): 62 to 130 s each on 16 vCPUs (AMD EPYC).", "rev-vdW-DF2 single point on a slab in our DFT code, with a search for lower electronic states, 3 runs (95 atoms): 25 to 354 s each on 16 vCPUs (AMD EPYC, Intel Xeon).", "a search for a fragment's poses with the learned potential PET-MAD (93 atoms): 840 s on 16 vCPUs (AMD EPYC).", "a search for a step's saddles with the learned potential PET-MAD, 2 runs (93 to 101 atoms): 504 to 1,119 s each on 16 vCPUs (AMD EPYC, Intel Xeon).", "a search for a fragment's poses among spectators with the learned potential PET-MAD (101 atoms): 1,068 s on 16 vCPUs (AMD EPYC).", "rev-vdW-DF2 search for a saddle and its ends in our DFT code, with the learned potential PET-MAD choosing the steps (101 atoms): 7,183 s on 16 vCPUs (Intel Xeon).", "r²SCAN+rVV10 single point on a slab in our DFT code, with a search for lower electronic states (95 atoms): 270 s on 16 vCPUs (Intel Xeon).", "optB88-vdW single point on a slab in our DFT code, with a search for lower electronic states (95 atoms): 81 s on 16 vCPUs (Intel Xeon).", "RPBE single point on a slab in our DFT code, with a search for lower electronic states (95 atoms): 158 s on 16 vCPUs (Intel Xeon).", "rev-vdW-DF2 single point on a slab in our DFT code, with a search for lower electronic states (101 atoms): 218 s on 32 vCPUs (Intel Xeon).", "r²SCAN+rVV10 single point on a slab in our DFT code, with a search for lower electronic states (101 atoms): 1,578 s on 32 vCPUs (Intel Xeon).", "optB88-vdW single point on a slab in our DFT code, with a search for lower electronic states (101 atoms): 191 s on 32 vCPUs (Intel Xeon).", "RPBE single point on a slab in our DFT code, with a search for lower electronic states (101 atoms): 195 s on 32 vCPUs (AMD EPYC).", "rev-vdW-DF2 force constants of an adsorbate by finite differences in our DFT code (101 atoms): 961 s on 16 vCPUs (AMD EPYC)."]}